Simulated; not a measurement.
{"formula": "BiSbTe3", "space_group": "P2/m", "property": "a dopant's or impurity's charge states, levels and formation energy", "of": {"defect": "Ti on Bi's site"}, "series": ["Guests on Bi's site in BiSbTe3 (P2/m)", "Ti on Bi's site in different crystals"], "results": {"r²SCAN+rVV10": {"method": {"name": "r²SCAN+rVV10 supercell at one k-point, searched from several starting structures in PBEsol, corrected for its size, and set against HSE06's band edges, with the energies of the states that are stable or nearly so from a larger supercell of 100 atoms at four k-points", "program": "VASP 6.6.1 for the supercells and the alignment of the band edges, and our DFT code for the host's permittivities, gap in HSE06 and competing phases, with our own scripts for the search, the relaxations and the size correction", "known_error": "As it's run here, against 45 measured levels of 3d metals on a site (19 in Si or Ge), this method was 0.21 eV off on average, or 17% of the gap (101% at worst), and mostly too high, where guessing mid-gap is 24% off. Any that it didn't find in the gap (8) count as at its edge. That missed our pass mark, since it often mistook the change from one guest to another. As it's run here, 30 levels of 3d metals were 0.19 eV from measured ones on average, or 22% of their mean depth, and mostly too high. Any that it didn't find in the gap (1) count as at its edge. For impurities of all sorts it missed our pass mark in Ge, since it lacked over a fifth of the levels and it often mistook the change from one guest to another: 29 levels were 24% of the gap off on average, and mostly too high. The tests of the method as it's run here weren't blind: the calculation, and our rules for which values count, were refined after results on those cases had been seen, though nothing was fitted to them. With earlier builds and no larger supercell, a blind test passed our mark on 28 levels of Ti to Cu, nearly all in tetrahedral semiconductors, whose depths were 0.18 eV from measured ones on average (21% of the mean depth), though both in gaps of over 3.5 eV were 0.8 eV too high. Formation energies were checked only for 8 interstitial 3d metals in Si, and were 0.43 eV (16%) from measured ones on average, and mostly too low.", "formation_energies": "They are VASP's, all lowered by 0.02 eV, which is our DFT code's difference from it on single points at a charge of +1, each with its own elements. That is because VASP's PAW files here are lighter."}, "values": {"host_band_gap_in_HSE06_eV": 0.6, "stable_charges": [1, 0], "transition_levels": [{"charges": "+1/0", "above_valence_band_eV": 0.36, "below_conduction_band_eV": 0.25}], "formation_energy_with_fermi_level_at_valence_band_top_eV": {"+1": 0.26, "0": 0.62, "-1": 1.27}, "formation_energy_with_fermi_level_in_mid_gap_eV": 0.56, "growth_for_these_energies": {"favours_the_defect": "most", "chemical_potentials_from_elements_at_0_K_eV": {"Ti": -2.07, "Bi": -0.34}, "in_equilibrium_with": ["elemental Sb", "solid Sb₂Te₃ from the Materials Project", "solid Bi₂Te₃ from the Materials Project", "solid TiTe₂ from the Materials Project"]}, "unpaired_electrons": {"+1": 0, "0": 1}}, "bader_charges": {"method": "Bader's partition of r²SCAN+rVV10's density in our DFT code, on VASP's structures and spins, in units of e. They are usually much smaller than formal charges.", "by_the_cell's_charge": {"+1": {"guest": 1.53, "atom_that_it_replaces": 0.77, "nearest_neighbours": [{"element": "Te", "count": 6, "mean_charge": -0.59, "in_the_perfect_crystal": -0.5}]}, "0": {"guest": 1.43, "atom_that_it_replaces": 0.77, "nearest_neighbours": [{"element": "Te", "count": 6, "mean_charge": -0.61, "in_the_perfect_crystal": -0.5}]}}}, "second_code": {"method": "Our DFT code repeated the stable states in r²SCAN+rVV10 as single points on VASP's structures and spins, with its own PAW files and its own energies of the elements. It then searched each for a lower electronic state, with the spin free and the atoms held. The structures, the band edges, any change in a larger supercell and any hydrogen-like estimate are taken from the first calculation, so those aren't checked.", "levels_above_valence_band": {"(+1/0)": {"VASP_eV": 0.36, "dft_eV": 0.34, "difference_as_percent_of_the_gap": -3.1}}, "formation_energy_from_the_elements_in_mid_gap": {"VASP_eV": -1.14, "dft_eV": -1.16, "difference_as_percent": -1.9}, "search_by_charge": {"+1": "It found no state more than 0.05 eV lower.", "0": "It found no state more than 0.05 eV lower."}}, "g0w0": {"method": "Our DFT code ran G₀W₀ from r²SCAN, without spin–orbit coupling, on the host's own cell, with a k-mesh of 4×2×2, and on the defect's closed shells, with the supercell's 50 sites and one k-point. A closed shell's quasiparticle gives the level with the atoms held, and our own code corrects that for the cell's size, taking its charge as a point. VASP's energy of the relaxation that follows is added where an electron leaves, and subtracted where one arrives. A level that takes several electrons at once is the mean of its steps. These levels weren't converged in the cell's size or checked against measurements, and a d or f level can depend strongly on the functional from which G₀W₀ starts.", "host's_gap_eV": 0.57, "levels": {"(+1/0)": {"r²SCAN+rVV10's_level_as_percent_of_HSE06's_gap": 59, "G₀W₀'s_level_above_its_valence_band_eV": 0.49, "as_percent_of_its_gap": 86, "steps": [{"from_charge": 1, "to_charge": 0, "G₀W₀'s_level_with_the_atoms_held_eV": 0.61, "r²SCAN+rVV10's_relaxation_energy_eV": 0.1, "change_in_a_larger_supercell_eV": -0.01}]}}}}, "HSE06": {"method": {"name": "HSE06 supercell at one k-point, with the atoms relaxed from where r²SCAN+rVV10 left them after a search in PBEsol, and corrected for its size, with r²SCAN+rVV10's changes of energy in a larger supercell of 100 atoms at four k-points", "program": "Our DFT code, after the semilocal runs in VASP 6.6.1, with our own scripts for the search, the relaxations and the size correction", "known_error": "As it's run here, against 45 measured levels of 3d metals on a site (19 in Si or Ge), this method was 0.18 eV off on average, or 16% of the gap (101% at worst), where guessing mid-gap is 24% off. Any that it didn't find in the gap (7) count as at its edge. That missed our pass mark, since it often mistook the change from one guest to another. As it's run here, 30 levels of 3d metals were 0.18 eV from measured ones on average, or 21% of their mean depth. Any that it didn't find in the gap (5) count as at its edge. For impurities of all sorts it missed our pass mark in Ge, since it lacked over a fifth of the levels and it often mistook the change from one guest to another: 30 levels were 24% of the gap off on average, and mostly too high. The tests of the method as it's run here weren't blind: the calculation, and our rules for which values count, were refined after results on those cases had been seen, though nothing was fitted to them."}, "values": {"host_band_gap_eV": 0.63, "stable_charges": [1, 0, -1], "transition_levels": [{"charges": "+1/0", "above_valence_band_eV": 0.07, "below_conduction_band_eV": 0.57}, {"charges": "0/-1", "above_valence_band_eV": 0.62, "below_conduction_band_eV": 0.01}]}}, "DD-RSH-CAM": {"method": {"name": "DD-RSH-CAM supercell at one k-point, with the atoms relaxed from where r²SCAN+rVV10 left them after a search in PBEsol, and corrected for its size, with r²SCAN+rVV10's changes of energy in a larger supercell of 100 atoms at four k-points", "program": "Our DFT code, after the semilocal runs in VASP 6.6.1, with our own scripts for the search, the relaxations and the size correction", "known_error": "As it's run here, against 42 measured levels of 3d metals on a site (19 in Si or Ge), this method was 0.23 eV off on average, or 19% of the gap (89% at worst), where guessing mid-gap is 24% off. Any that it didn't find in the gap (7) count as at its edge. That missed our pass mark, since it often mistook the change from one guest to another. It gave no value for 3 more. As it's run here, 27 levels of 3d metals were 0.44 eV from measured ones on average, or 51% of their mean depth. We count that as a miss. Any that it didn't find in the gap (7) count as at its edge. It gave no value for 3 more, which may be the harder ones. For impurities of all sorts it missed our pass mark in Ge, since it lacked over a fifth of the levels and it often mistook the change from one guest to another: 30 levels were 23% of the gap off on average, and mostly too high. The tests of the method as it's run here weren't blind: the calculation, and our rules for which values count, were refined after results on those cases had been seen, though nothing was fitted to them."}, "values": {"host_band_gap_eV": 0.47, "stable_charges": [0, -1], "transition_levels": [{"charges": "0/-1", "above_valence_band_eV": 0.44, "below_conduction_band_eV": 0.03}]}}}, "formation_energy_from_the_elements_in_mid_gap": {"about": "The guest comes from its element at 0 K, and any atom that it replaces returns to its own, so no compound limits their chemical potentials. The Fermi level is in the middle of HSE06's gap, and each method has its own lowest charge there. The elements have r²SCAN's structures and magnetic orders in each method, but for weak moments and moves worth under 0.05 eV, and any change that r²SCAN found in a larger supercell is added in each. Unless it's noted otherwise, the r²SCAN and rev-vdW-DF2 values are VASP's, shifted by our DFT code's difference from it on single points in r²SCAN. The HSE06 value comes from the same code and supercells as its levels, with no dispersion forces. The rev-vdW-DF2 value comes from single points in VASP on r²SCAN's structures and spins, at each charge within 0.5 eV of the lowest in r²SCAN. HSE06's and rev-vdW-DF2's formation energies haven't been checked against measurements. The charge in mid-gap is +1 in r²SCAN+rVV10, 0 in HSE06, +1 in rev-vdW-DF2. HSE06's value rests on elemental Ti, and a hybrid is poorly suited to a metal with partly filled d bands.", "r²SCAN+rVV10": {"program": "VASP, shifted towards our DFT code", "charge": 1, "energy_eV": -1.16}, "HSE06": {"program": "our DFT code", "charge": 0, "energy_eV": -1.52, "by_charge_with_fermi_level_at_valence_band_top_eV": {"+1": -1.59, "0": -1.52, "−1": -0.9}}, "rev-vdW-DF2": {"program": "VASP, shifted towards our DFT code", "charge": 1, "energy_eV": -0.9}, "agreement": {"on_the_sign": "they agree", "spread_eV": 0.62, "spread_as_percent_of_the_mean_size": 52}}, "explaining_quantities": {"about": "These are for the first supercell, and the charges that came out stable, except those whose energy is only an estimate. Each functional relaxes from the last one's structure, and stops once it's predicted to gain under 8 meV more (16 in r²SCAN, after its first step), so distances may be a few hundredths of an Å off its own minimum, or still the last one's. One k-point can split bonds that should be equal, by as much as 6% for a soft centre in a narrow gap, and so a splitting of that size doesn't show a real distortion. A guest's move off its site may be false too. Orbitals are Kohn–Sham ones at the supercell's one k-point, which misses the band edges, and count from that functional's own valence-band top with no correction for the cell's charge, so they aren't transition levels. The nearest atoms needn't all be bonded.", "host_band_edges_on_r²SCAN+rVV10's_structure_with_the_mean_potentials_aligned": {"r²SCAN+rVV10": {"valence_band_top_eV": 0.0, "conduction_band_bottom_eV": 0.44}, "HSE06": {"valence_band_top_eV": -0.16, "conduction_band_bottom_eV": 0.44}}, "host_static_permittivity_in_r²SCAN_principal_values": [27.1, 157.0, 159.9], "r²SCAN+rVV10": {"moments_and_shares": "within VASP's atomic spheres", "nearest_atoms_of_the_replaced_atom_Å": {"Te": [3.05, 3.06, 3.09, 3.22, 3.22, 3.24]}, "by_charge": {"+1": {"nearest_atoms_Å": {"Te": [2.82, 2.83, 2.84, 2.86, 2.87, 2.88]}, "guest_off_its_site_Å": 0.26, "largest_move_of_a_host_atom_Å": 0.42, "the_cell's_moment_μB": 0, "highest_filled_orbital": {"eV": -0.3, "percent_on_the_guest": 7}, "lowest_empty_orbital": {"eV": 0.5, "percent_on_the_guest": 72}}, "0": {"nearest_atoms_Å": {"Te": [2.84, 2.86, 2.87, 2.92, 2.93, 2.95]}, "guest_off_its_site_Å": 0.22, "largest_move_of_a_host_atom_Å": 0.36, "the_cell's_moment_μB": 1, "moment_on_the_guest_μB": 0.92, "highest_filled_orbital": {"eV": 0.09, "percent_on_the_guest": 75}, "lowest_empty_orbital": {"eV": 0.63, "percent_on_the_guest": 39}}}}, "HSE06": {"moments_and_shares": "Hirshfeld's and Voronoi's, in our DFT code", "nearest_atoms_of_the_replaced_atom_Å": {"Te": [3.04, 3.06, 3.08, 3.21, 3.21, 3.23]}, "by_charge": {"+1": {"nearest_atoms_Å": {"Te": [2.79, 2.8, 2.81, 2.81, 2.81, 2.83]}, "guest_off_its_site_Å": 0.29, "largest_move_of_a_host_atom_Å": 0.46, "the_cell's_moment_μB": 0, "highest_filled_orbital": {"eV": -0.29, "percent_on_the_guest": 3}, "lowest_empty_orbital": {"eV": 0.91, "percent_on_the_guest": 17}}, "0": {"nearest_atoms_Å": {"Te": [2.86, 2.87, 2.88, 2.88, 2.9, 2.93]}, "guest_off_its_site_Å": 0.25, "largest_move_of_a_host_atom_Å": 0.34, "the_cell's_moment_μB": 1, "moment_on_the_guest_μB": 0.98, "highest_filled_orbital": {"eV": -0.27, "percent_on_the_guest": 2}, "lowest_empty_orbital": {"eV": 0.95, "percent_on_the_guest": 3}}, "-1": {"nearest_atoms_Å": {"Te": [2.9, 2.91, 2.91, 2.98, 3.0, 3.02]}, "guest_off_its_site_Å": 0.18, "largest_move_of_a_host_atom_Å": 0.28, "the_cell's_moment_μB": 2, "moment_on_the_guest_μB": 1.7, "highest_filled_orbital": {"eV": 0.1, "percent_on_the_guest": 56}, "lowest_empty_orbital": {"eV": 0.96, "percent_on_the_guest": 1}}}}, "DD-RSH-CAM": {"moments_and_shares": "Hirshfeld's and Voronoi's, in our DFT code", "nearest_atoms_of_the_replaced_atom_Å": {"Te": [3.05, 3.06, 3.09, 3.22, 3.22, 3.24]}, "by_charge": {"0": {"nearest_atoms_Å": {"Te": [2.86, 2.88, 2.89, 2.89, 2.91, 2.94]}, "guest_off_its_site_Å": 0.25, "largest_move_of_a_host_atom_Å": 0.35, "the_cell's_moment_μB": 1, "moment_on_the_guest_μB": 1.01, "highest_filled_orbital": {"eV": -0.28, "percent_on_the_guest": 2}, "lowest_empty_orbital": {"eV": 0.77, "percent_on_the_guest": 2}}, "-1": {"nearest_atoms_Å": {"Te": [2.94, 2.94, 2.94, 3.01, 3.02, 3.05]}, "guest_off_its_site_Å": 0.19, "largest_move_of_a_host_atom_Å": 0.26, "the_cell's_moment_μB": 2, "moment_on_the_guest_μB": 1.76, "highest_filled_orbital": {"eV": -0.21, "percent_on_the_guest": 26}, "lowest_empty_orbital": {"eV": 0.78, "percent_on_the_guest": 1}}}}}, "structure": {"host": {"relaxed_in": "r²SCAN+rVV10", "relaxed_by": "our DFT code", "cell": {"a": 7.526, "b": 4.339, "c": 10.692, "beta": 103.61}, "sites": [["Bi", "2m", 0.3967, 0, 0.1951], ["Sb", "2n", 0.1013, 0.5, 0.8084], ["Te", "1a", 0, 0, 0], ["Te", "1e", 0.5, 0.5, 0], ["Te", "2m", 0.2064, 0, 0.646], ["Te", "2n", 0.2771, 0.5, 0.3604]], "starting_structure": "an ordered model of a disordered alloy, made by putting other elements into a structure from the Materials Project or the Crystallography Open Database and relaxing it with the learned potential PET-OMat"}, "defect_in_r²SCAN+rVV10": {"supercell_vectors_Å": [[-7.526, 8.678, 0.004], [5.016, 4.339, 10.388], [2.51, 8.678, -10.393]], "the_16_nearest_atoms_from_the_guest_by_charge_Å": {"+1": [["Te", 2.28, -0.01, 1.66], ["Te", -1.16, -1.91, 1.73], ["Te", -1.13, 1.93, 1.76], ["Te", -2.33, 0.0, -1.66], ["Te", 1.17, 2.02, -1.66], ["Te", 1.16, -2.02, -1.69], ["Sb", -3.7, 2.15, 0.22], ["Bi", 0.0, -4.3, 0.24], ["Sb", -3.74, -2.14, 0.21], ["Bi", 0.01, 4.33, 0.26], ["Sb", 3.75, -2.19, 0.19], ["Sb", 3.76, 2.19, 0.22], ["Sb", -1.26, 2.17, -3.81], ["Sb", -1.26, -2.19, -3.8], ["Bi", 2.54, 0.0, -3.83], ["Te", -4.92, -0.01, 1.92]], "0": [["Te", 2.32, -0.01, 1.64], ["Te", -1.2, -1.94, 1.72], ["Te", -1.17, 1.96, 1.74], ["Te", 1.18, 2.04, -1.73], ["Te", 1.16, -2.05, -1.75], ["Te", -2.38, -0.01, -1.75], ["Sb", -3.7, 2.15, 0.17], ["Bi", 0.0, -4.29, 0.2], ["Sb", -3.74, -2.13, 0.18], ["Bi", -0.02, 4.31, 0.21], ["Sb", 3.73, -2.18, 0.15], ["Sb", 3.74, 2.18, 0.2], ["Sb", -1.29, 2.17, -3.83], ["Sb", -1.27, -2.19, -3.84], ["Bi", 2.52, 0.0, -3.87], ["Te", -4.92, 0.0, 1.88]]}}}, "notes": {"on all the methods": ["Charges from +1 to −1 were calculated, in a supercell of 50 atoms whose images lie 11.5 Å apart. There, at one mean-value k-point, away from Γ, VASP relaxed 29 defect structures with PBEsol, and then, with r²SCAN+rVV10, the best at each charge that the defect held. A relaxation stops, often at its first step in the second functional, once it is predicted to gain under 4 meV more in the first or 8 meV in the second (16 after its first step), and that gain is counted. One that runs out of steps may have up to 50 meV left. The size correction (after Kumagai and Oba) uses a static permittivity of 27 to 160 by axis. Across a direct gap of only 0.47 eV that permittivity may be too large, and so the correction too small. It may also be unconverged. Of the structures in PBEsol, 12 began from random distortions, at charges of +1, 0 and −1. Where PBEsol left other forms near the best there, the lowest few were relaxed in r²SCAN+rVV10 too. That stage found no clearly lower state that is counted.", "Only the nearest neighbours are listed, so longer bonds may be left out.", "Every value leaves out spin–orbit coupling, which in r²SCAN+rVV10 narrows the host's gap by 0.35 eV (78%).", "The host was relaxed with its symmetry kept. On a coarser k-mesh that both codes took, VASP's gap with the supercell's PAW files differs from our DFT code's in HSE06 by −0.069 eV (−11.4%), and in DD-RSH-CAM by −0.055 eV (−11.9%). The conduction-band bottom is set by our DFT code's gap, so depths below it from VASP's cells would change by as much against VASP's own.", "DD-RSH-CAM's share of exact exchange comes from the electronic permittivity in r²SCAN, and wasn't made self-consistent. Fitted to the screening in the random-phase approximation on r²SCAN's bands, its inverse range is 1.17 Å⁻¹.", "Spin–orbit coupling closes the host's gap in r²SCAN, or nearly does, and may invert its bands, so that gap's change may understate how far the edges move.", "The search can still miss a lower structure. In 91 settled defects of a random sample, twelve further random starting structures at each charge that they held lowered the least energy at some Fermi level by over 0.1 eV in 11, in r²SCAN's first supercell. The median of those falls was 0.4 eV (17% of the gap), and the largest 1.9 eV. Counting unstable charges too, 27 of 424 states fell by over 0.1 eV. This record's values include no such further random structures.", "To scale any error here, 0.1 eV is 17% of this crystal's gap in HSE06. The tests and other runs of ours that the methods' notes cite mostly used earlier builds of the programs."], "on r²SCAN+rVV10": ["Aligned by the mean electrostatic potential, HSE06's valence-band top lies 0.16 eV below r²SCAN+rVV10's, and its conduction-band bottom 0.01 eV above r²SCAN+rVV10's, whose gap is 0.44 eV with the supercell's settings. Unless it is said below, a deep level stays put while those edges move, so its depth changes by that edge's shift.", "With r²SCAN+rVV10, VASP also relaxed the states that are stable or nearly so in a larger supercell, of 100 atoms whose images lie 15.1 Å apart, and corrected them likewise. That changed their energies by +0.09 eV at +1, +0.08 eV at 0, +0.07 eV at 0 with the electron trapped and +0.03 eV at −1. In that cell they and the perfect crystal were last relaxed with four k-points in place of one, which by itself changed their energies by up to 0.03 eV, except that a state with a trapped or a widely spread carrier kept one, and takes that change from a state without it. The results include those changes, while the structures and the relaxation that follows a capture are the first cell's. Any other charge takes the change of the nearest one that was repeated without a trapped carrier. Counting from the valence-band top, the first cell alone gave (+1/0) at 0.37 eV.", "No negative state was found to be stable in the gap (though the crossing (0/−1) lies only 0.05 eV inside the conduction band).", "At a charge of +1, it has 6 Te at 2.82 to 2.88 Å, where Bi had 6 Te at 3.06 to 3.23 Å, and lies 0.3 Å off the site. At a charge of 0, with one unpaired electron and 78% of the atoms' spin on one Ti, it has 6 Te at 2.84 to 2.95 Å, where Bi had 6 Te at 3.06 to 3.23 Å.", "These energies put the crystal 2 meV per atom above its competing phases of other formulas, which is within the functional's error, so it is taken as level with them, which narrows the chemical potentials' range or fixes them.", "At a charge of 0 the defect can capture a hole from the valence-band top, which frees 0.36 eV. The atoms then move, by 1.7 amu^½ Å in mass-weighted distance, and give 0.13 eV to phonons, so the emission peaks at 0.22 eV. Of that relaxation, 0.05 eV is the correction for the cell's size, mostly for the ions' polarisation beyond it. The motion and its forces are only those within the cell. By the forces that set off that motion, the phonons' mean energy is 14 meV, and so the Huang–Rhys factor is 9.6. That makes the band 0.10 eV wide at half its height in the cold, and 0.20 eV at 300 K. The two states' parabolas cross 0.09 eV up, which is the classical barrier to capture without light. Any error in HSE06's gap passes into these energies. Stiff modes rule the phonons' mean energy, so the Huang–Rhys factor is a lower bound. This isn't the light of a transition within Ti's own d or f shells, which wasn't calculated. In our tests of an earlier version of this method in GaN, emission peaks were 0.15 to 0.9 eV too low, or 4 to 26% of its gap.", "Where Ti has a partly filled d or f shell, its levels are less sure, since r²SCAN misplaces such a shell.", "The chemical potentials rest on energies at 0 K in r²SCAN+rVV10, by our DFT code, of the elements, the host and any competing phases, each relaxed within its symmetry and searched for lower magnetic states in small cells. Those phases were picked from lists of known and predicted crystals by earlier calculations and learned potentials' estimates, so one may have been missed. Unmeasured cells that seem to be only the host with a little of the guest weren't counted."], "on HSE06": ["Our DFT code then relaxed the perfect cell and four of the defect's structures in HSE06, on the same lattice but without dispersion forces. The perfect cell's atoms moved by up to 0.05 Å, which gained 0.05 eV, and the defect's structures were given the same moves beforehand. The valence-band top and the gap of 0.63 eV are HSE06's by our DFT code for the crystal's own cell, whose atoms were relaxed likewise, but on a k-mesh and with its symmetry kept. That widened the gap by 0.03 eV.", "At each structure's end our DFT code searched for a lower electronic state, with the net spin free. The atoms were held in that search, so it can miss a state that is lower only once they have moved. For the states that count it found none more than 0.03 eV lower.", "With r²SCAN+rVV10, VASP also relaxed the states that are stable or nearly so in a larger supercell, of 100 atoms whose images lie 15.1 Å apart, and corrected them likewise. That changed their energies by +0.09 eV at +1, +0.08 eV at 0 and +0.03 eV at −1. In that cell they and the perfect crystal were last relaxed with four k-points in place of one, which by itself changed their energies by up to 0.03 eV, except that a state with a trapped or a widely spread carrier kept one, and takes that change from a state without it. HSE06 wasn't run in that cell, and its energies at those charges are given the same changes. Any other charge takes the change of the nearest one that was repeated without a trapped carrier. Where its own electron is spread and not trapped, that state takes the change of the one without it.", "As the Fermi level rises through the gap, the defect's charge goes from +1 to 0, then −1. (+1/0) lies 0.07 eV above the valence-band top and 0.57 eV below the conduction-band bottom. (0/−1) lies 0.62 eV above the valence-band top and 0.01 eV below the conduction-band bottom.", "Counting from the valence-band top, the study from r²SCAN+rVV10's energies, in HSE06's gap of 0.60 eV on r²SCAN's structure, has (+1/0) at 0.36 eV.", "At a charge of +1, it has 6 Te at 2.79 to 2.83 Å, where Bi had 6 Te at 3.06 to 3.22 Å, and lies 0.3 Å off the site. At a charge of 0, with one unpaired electron and 88% of the atoms' spin on one Ti, it has 6 Te at 2.86 to 2.93 Å, where Bi had 6 Te at 3.06 to 3.22 Å. At a charge of −1, with two unpaired electrons and 83% of the atoms' spin on one Ti, it has 6 Te at 2.90 to 3.02 Å, where Bi had 6 Te at 3.06 to 3.22 Å.", "The defect's own relaxation in HSE06 gained 0.04 eV at +1, 0.05 eV at 0 and 0.04 eV at −1.", "Where Ti has a partly filled d or f shell, its levels are less sure, since its starting structures and spins come from semilocal functionals, and a hybrid too can misplace such a shell.", "The level (+1/0) lies so near the valence-band top that the charge +1 may not be stable. The level (0/−1) lies so near the conduction-band bottom that the charge −1 may not be stable."], "on DD-RSH-CAM": ["Our DFT code then relaxed the perfect cell and four of the defect's structures in DD-RSH-CAM, on the same lattice but without dispersion forces. The perfect cell's atoms moved by up to 0.02 Å, which gained 0.00 eV, and the defect's structures were given the same moves beforehand. The valence-band top and the gap of 0.47 eV are DD-RSH-CAM's by our DFT code for the crystal's own cell, whose atoms were relaxed likewise, but on a k-mesh and with its symmetry kept. That widened the gap by 0.01 eV. DD-RSH-CAM's share of exact exchange falls from 100% at short range to 3% at long range, which is the inverse of the crystal's electronic permittivity, and is half way between at 0.4 Å.", "At each structure's end our DFT code searched for a lower electronic state, with the net spin free. The atoms were held in that search, so it can miss a state that is lower only once they have moved. For the states that count it found none more than 0.03 eV lower.", "With r²SCAN+rVV10, VASP also relaxed the states that are stable or nearly so in a larger supercell, of 100 atoms whose images lie 15.1 Å apart, and corrected them likewise. That changed their energies by +0.09 eV at +1, +0.08 eV at 0 and +0.03 eV at −1. In that cell they and the perfect crystal were last relaxed with four k-points in place of one, which by itself changed their energies by up to 0.03 eV, except that a state with a trapped or a widely spread carrier kept one, and takes that change from a state without it. DD-RSH-CAM wasn't run in that cell, and its energies at those charges are given the same changes. Any other charge takes the change of the nearest one that was repeated without a trapped carrier. Where its own electron is spread and not trapped, that state takes the change of the one without it.", "As the Fermi level rises through the gap, the defect's charge goes from 0 to −1. (0/−1) lies 0.44 eV above the valence-band top and 0.03 eV below the conduction-band bottom. No positive state was found to be stable in the gap (though the crossing (+1/0) lies only 0.20 eV inside the valence band).", "Counting from the valence-band top, the study from r²SCAN+rVV10's energies, in HSE06's gap of 0.6 eV, has (+1/0) at 0.36 eV. That puts (+1/0) 0.25 eV below HSE06's conduction-band bottom.", "At a charge of 0, with one unpaired electron and 89% of the atoms' spin on one Ti, it has 6 Te at 2.86 to 2.94 Å, where Bi had 6 Te at 3.06 to 3.23 Å, and lies 0.3 Å off the site. At a charge of −1, with two unpaired electrons and 86% of the atoms' spin on one Ti, it has 6 Te at 2.94 to 3.05 Å, where Bi had 6 Te at 3.06 to 3.23 Å.", "The defect's own relaxation in DD-RSH-CAM gained 0.04 eV at +1, 0.05 eV at 0 and 0.07 eV at −1.", "Where Ti has a partly filled d or f shell, its levels are less sure, since its starting structures and spins come from semilocal functionals, and a hybrid too can misplace such a shell.", "The level (0/−1) lies so near the conduction-band bottom that the charge −1 may not be stable."]}, "run_times": ["HSE06 single point, with a search for lower states, in our DFT code (50 atoms): 821 s on 8 vCPUs (Intel Xeon).", "HSE06 relaxation, with a search for lower states, in our DFT code, 5 runs (50 atoms): 300 to 3,882 s each on 8 vCPUs (AMD EPYC, Intel Xeon).", "HSE06 band edges of the host in our DFT code, 2 runs (10 atoms): 20 to 21 s each on 16 vCPUs (Intel Xeon).", "HSE06 relaxation of the host's own cell in our DFT code (10 atoms): 47 s on 8 vCPUs (AMD EPYC).", "DD-RSH-CAM single point, with a search for lower states, in our DFT code (50 atoms): 683 s on 8 vCPUs (Intel Xeon).", "DD-RSH-CAM relaxation, with a search for lower states, in our DFT code, 5 runs (50 atoms): 619 to 6,564 s each on 8 vCPUs (Intel Xeon).", "DD-RSH-CAM band edges of the host in our DFT code, 2 runs (10 atoms): 20 to 38 s each on 16 vCPUs (AMD EPYC, Intel Xeon).", "DD-RSH-CAM relaxation of the host's own cell in our DFT code (10 atoms): 58 s on 8 vCPUs (AMD EPYC).", "HSE06 single point of a reference in our DFT code, 2 runs (2 atoms): 21 to 69 s each on 8 vCPUs (AMD EPYC, Intel Xeon).", "r²SCAN+rVV10 single point, with a search for lower states, in our DFT code, 3 runs (50 atoms): 91 to 479 s each on 8 vCPUs (Intel Xeon).", "r²SCAN+rVV10 single point of a reference in our DFT code, 2 runs (2 atoms): 5 to 13 s each on 8 vCPUs (AMD EPYC, Intel Xeon).", "G₀W₀ of the host in our DFT code (10 atoms): 32 s on 16 vCPUs (AMD EPYC).", "G₀W₀ of a doped supercell in our DFT code (50 atoms): 144 s on 16 vCPUs (Intel Xeon)."]}